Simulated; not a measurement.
{"formula": "SrCuCo2F8", "space_group": "Cmmm", "property": "effective masses", "method": {"name": "r²SCAN+U without spin–orbit coupling or phonons, as the bare bands' conductivity masses, averaged over each edge's carriers at 300 K", "program": "The DFT code and BoltzTraP2 26.3.1"}, "notes": ["A carrier's mass is the harmonic mean over directions.", "The distance to the next band is the least at one k-point, among the states within 0.1 eV of the edge.", "The moments are held in their order, which a real crystal may have lost at 300 K. Another order, even of nearly the same energy, can halve or double a heavy mass.", "Values are capped at 50 mₑ. A heavier mass is only rough, and the interpolation's noise can make it far too light.", "These masses can depend strongly on the U, and with the same U two codes differed by a quarter in one of our tests. Real carriers in such a crystal may hop as small polarons, which are left out.", "The remaining notes are on the crystal's structure and ground state.", "r²SCAN+U can choose the wrong magnetic order, or give one to a crystal that really has none."], "caution": "Some of these results are doubtful; see the notes after them.", "values": {"electron_mass_mₑ": 20, "electron_masses_by_direction_mₑ": {"along a": 6.6, "along c": "over 50", "along b": "over 50"}, "electron_density_of_states_mass_mₑ": 19, "effective_density_of_conduction_states_at_300_K_per_cm3": 2e+21, "distance_to_the_next_conduction_band_of_its_spin_eV": 2.33, "hole_mass_mₑ": 7.4, "hole_masses_by_direction_mₑ": {"along b": 2.7, "along a": 40, "along c": "over 50"}, "hole_density_of_states_mass_mₑ": 12, "effective_density_of_valence_states_at_300_K_per_cm3": 9.8e+20, "distance_to_the_next_valence_band_of_its_spin_eV": 0.18}, "structure": {"cell": {"a": 6.787, "b": 7.207, "c": 6.594}, "sites": [["Sr", "2a", 0, 0, 0], ["Cu", "2d", 0, 0, 0.5], ["Co", "4l", 0, 0.5, 0.2661], ["F", "4i", 0, 0.3318, 0], ["F", "4j", 0, 0.316, 0.5], ["F", "8o", 0.2013, 0, 0.291]], "relaxed_in": "r²SCAN+U (U = 2.3 eV on Co)", "starting_structure": "a calculated one from the Alexandria database"}, "ground_state": {"method": "r²SCAN+U", "program": "dft", "energy_above_hull_meV_per_atom": 89, "magnetic_order": "antiferromagnetic"}, "notes_on_the_results": {"notes": ["Electrons: 6.56 mₑ along a, 4800 along c and 8700 along b, with a harmonic mean of 19.6. Their density-of-states mass, with all bands and valleys, is 18.7 mₑ. At the edge's own wavevector, the next band of its spin lies 2.43 eV higher. Among the states within 0.1 eV of the edge, that vertical distance falls to about 2.33 eV.", "Holes: 2.68 mₑ along b, 39.6 along a and 190 along c, with a harmonic mean of 7.42. Their density-of-states mass, with all bands and valleys, is 11.5 mₑ. At the edge's own wavevector, the next band of its spin lies 0.34 eV lower. Among the states within 0.1 eV of the edge, that vertical distance falls to about 0.18 eV.", "The gap of these bands, 1.25 eV, is well under HSE06's, 3.40, but HSE06 can overstate the gaps of such compounds, so either may be the nearer.", "The magnetic cell is twice as large as the crystal's primitive cell. That folds the bands, so the next band can be the same one, brought from another wavevector.", "The remaining notes are on the crystal's structure and ground state.", "The crystal has moments on Cu, which has no U, and in our tests on such compounds the gap in r²SCAN+U was typically a third of HSE06's."], "on_the_method": {"known_error": "We have no test on magnets or on bands as narrow as its electrons' and holes', whose masses depend strongly on the functional and the U, and whose real carriers often hop as small polarons."}}, "run_times": {"this_property": ["r²SCAN+U single point with band energies, 4 runs (24 atoms, 128 k-points, spin-polarised): from 35 s (bands at 38 k-points) to 2.2 min (bands at 320 k-points) on 16 vCPUs (AMD EPYC), summing to 4.9 min.", "BoltzTraP2, band interpolation and Boltzmann transport (24 atoms, 10 bands, 130 irreducible k-points): 4 s on 4 vCPUs (AMD EPYC).", "Together these used 78 vCPU-minutes."]}}